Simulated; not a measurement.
{"formula": "BaAg2S2", "space_group": "P-3m1", "property": "point defect", "of": {"defect": "Sr on Ag's site"}, "method": {"name": "r²SCAN supercell at one k-point, searched from several starting structures in PBEsol, corrected for its size, and set against HSE06's band edges", "program": "VASP 6.6.1, with our DFT code for the band edges and the permittivity, and pydefect 0.10.1 for the correction"}, "notes": ["Charges from +1 to −1 were calculated, in a supercell of 50 atoms whose images lie 10.5 Å apart. There, at one mean-value k-point, away from Γ, VASP relaxed eleven defect structures with PBEsol, and then, with r²SCAN, the best at each charge that the defect held. A relaxation stops, often at its first step in the second functional, once it is predicted to gain under 4 meV more in the first or 8 meV in the second, and that gain is counted. One that runs out of steps may have up to 50 meV left. The size correction (after Kumagai and Oba) uses a static permittivity of 13.4 to 15.9 by axis.", "Only the nearest neighbours are listed, so longer bonds may be left out.", "The remaining notes are on the crystal's structure and ground state.", "A real form can lie above another if it is made at high pressure or temperature. DFT can also misrank two forms, as r²SCAN puts rutile above anatase, and hcp Co above bcc.", "r²SCAN puts Cu's and Ag's filled d levels too high, so such a compound's gap is typically 0.6 to 1.1 eV too narrow, and can close."], "caution": "Some of these results are doubtful; see the notes after them.", "values": {"host_band_gap_eV": 1.97, "stable_charges": [1, 0], "transition_levels": [{"charges": "+1/0", "above_valence_band_eV": 1.95, "below_conduction_band_eV": 0.01, "kind": "shallow donor"}], "formation_energy_with_fermi_level_at_valence_band_top_eV": {"+1": 0.45, "0": 2.41}, "formation_energy_with_fermi_level_in_mid_gap_eV": 1.44, "growth_for_these_energies": {"favours_the_defect": "most", "chemical_potentials_from_elements_at_0_K_eV": {"Sr": -4.49, "Ag": 0.0}, "in_equilibrium_with": ["the phases into which the crystal would decompose, in its place", "elemental Ag", "solid BaS from the Materials Project", "solid BaAg₈S₅ from the Materials Project", "solid SrS from the Materials Project"]}}, "structure": {"cell": {"a": 4.385, "c": 7.241}, "sites": [["Ag", "2d", "1/3", "2/3", 0.3764], ["Ba", "1a", 0, 0, 0], ["S", "2d", "1/3", "2/3", 0.7441]], "relaxed_in": "r²SCAN", "starting_structure": "a measured one from the Crystallography Open Database"}, "ground_state": {"method": "r²SCAN", "program": "our DFT code", "energy_above_hull_meV_per_atom": 26, "magnetic_order": "none"}, "notes_on_the_results": {"notes": ["Aligned by the mean electrostatic potential, HSE06's valence-band top lies 0.47 eV below r²SCAN's, and its conduction-band bottom 0.19 eV above r²SCAN's, whose gap is 1.30 eV with the supercell's settings. Unless it is said below, a deep level stays put while those edges move, so its depth changes by that edge's shift.", "The level (+1/0) is shallow: no deeper state of its electron was found by a search that began in PBEsol, and a hydrogen-like model with a calculated band mass of 0.22 free-electron masses binds it by roughly 0.013 eV.", "At a charge of +1, it has 4 S at 2.70 to 2.90 Å and 1 Ag at 3.24 Å, where Ag had 4 S at 2.67 Å and 3 Ag at 3.10 Å (of which 2 Ag are now 3.52 Å away), and lies 0.3 Å off the site, and 2 Ag atoms have moved 0.9 Å away from the defect's site.", "These energies put the crystal 7 meV per atom above its competing phases of other formulas, which is within the functional's error, so it is taken as level with them, which narrows the chemical potentials' range or fixes them.", "At a charge of −1 the extra electrons spread widely from each of the search's usual starting structures that settled in PBEsol, whose conduction band lies too low. So four distorted starting structures were relaxed again at a k-point where that band lies 0.68 eV higher. None gave a settled structure with those electrons localised in the gap. A DX centre isn't ruled out.", "The remaining notes are on the crystal's structure and ground state.", "The crystal lies 26 meV per atom above another structure of this formula, one from our own calculations in space group R-3."], "on_the_method": {"known_error": "Twenty donors' levels were 0.15 eV from measured ones on average, but the seven deeper than 0.1 eV were 0.4 off and the worst 1.4; formation energies were 0.5 eV off for Schottky and Frenkel pairs, nearly all in halides, and a like calculation of neutral oxygen vacancies was 0.8 eV off."}}, "run_times": {"this_property": ["Our DFT code, r²SCAN single point (5 atoms, 108 k-points): 7 s on 4 vCPUs (Intel Xeon).", "Our DFT code, HSE06 single point (5 atoms, 144 k-points): 25 s on 16 vCPUs (Intel Xeon).", "Our DFT code, r²SCAN single point with band energies (5 atoms, 196 k-points, bands at 4 k-points): 9 s on 4 vCPUs (Intel Xeon).", "Our DFT code, r²SCAN DFPT Γ-point phonons, permittivity and Born charges with their ground state (5 atoms, 240 k-points, further k-points of its own for the field's response): 23 s on 16 vCPUs (AMD EPYC).", "pydefect, finite-size charge corrections, 9 runs: 2 to 3 s each on 4 vCPUs, summing to 21 s.", "Its runs, timed or not, include those on the perfect crystal, and any on an element, but not those behind its hull of competing phases."]}}